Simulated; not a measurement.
{"material": "amorphous SiO₂/largely crystalline HfO₂ with an oxide layer of 75% Sr and 25% Tc", "family": "dipole layers between amorphous silica and largely crystalline hafnia", "design": {"dopant": "Tc", "codopant": "Sr", "share": 75}, "added_cations_1e14_per_cm2": {"Sr": 5.44, "Tc": 1.81}, "method": "Learned potentials made this structure. NEP89 quenched the two films, and PET-MAD relaxed them, and then, with every mass set to 25 u, melted the middle of the stack at 5000 K, held it at 3200 K for 4.5 ps, cooled it to 1400 K in 9 ps and then to 100 K, and relaxed it. r²SCAN at 500 eV (PAW, Γ point, dipole correction) then relaxed it for up to 12 steps, towards 0.12 eV/Å. Atoms tagged 0 stayed where the potentials put them, and those tagged 2 moved as one body. The undoped stacks' and crystalline oxides' values were calculated beforehand in the DFT code, with the same PAW files. A threshold shift is the vacuum step of a blank, which is the same stack with a layer of HfO₂, less this stack's. In trials with Tc alone, no chain of bonds joined the silica to the hafnia in 8 of 11 cells. The shift of such a cell is that of two separate faces with the oxide between them, and not of a bonded gate stack.", "check_against_measurements": "This method missed its check: for six elements, differences between mean shifts were 0.32 V off, where 0.25 was allowed and predicting no change gives 0.44. That supports a large change's direction, and not its size. The other quantities are unchecked. Measured with Sr alone, in other stacks: the most negative of five caps of unknown dose (Kirsch et al., Applied Physics Letters, 2008), whose shifts were 0.25 to 0.6 V in size (Sivasubramani et al., VLSI Symposium 2007). No measured shift was compared for Tc.", "limits": "There is no silicon channel, gate metal or fixed charge, and the layer was put at the interface by hand. The potentials have no explicit long-range electrostatics. PET-MAD's energies favour large dipoles more than r²SCAN's do, so it probably exaggerates differences between layers. The slab's free faces can set its gap. The melt's height is fixed by an assumed volume for each oxide, which the added thickness mostly repeats.", "note": "This is one small glass. Its step scatters from glass to glass by 0.6 to 1.2 V, depending on the layer, so only the mean of many is a prediction. A state's shares are as the DFT code divides it among the atoms, and another division would give other shares.", "zero_of_the_shifts": "The blank only adds HfO₂ to HfO₂, which should shift nothing, yet its vacuum step lies 0.26 ± 0.05 V from that of the stack with no layer, for an unknown cause. So the zero of these shifts is unsure by about that much, and those from the blank were mostly more negative than the measured ones.", "threshold_shift_of_all_cells_V": {"mean": -0.883, "standard_error": 0.09, "cells": 110, "mean_from_the_stack_with_no_layer": -0.602}, "left_out_of_the_mean_because": "the gap was under 0.2 eV", "r2SCAN": {"vacuum_step_hafnia_less_silica_eV": -0.47, "slab_gap_eV": 0.042, "highest_filled_state_shares": {"Si": 0.0, "O": 0.94, "Hf": 0.05, "Sr": 0.0, "Tc": 0.0}, "lowest_empty_state_shares": {"Si": 0.02, "O": 0.47, "Hf": 0.0, "Sr": 0.0, "Tc": 0.51}, "threshold_shift_V": -1.447, "largest_force_left_eV_per_angstrom": 0.067, "dopants": {"Sr": {"effective_coordination_number": 5.36, "oxygen_bond_angstrom": 2.568, "share_of_its_oxygens_on_Si": 0.34, "share_of_its_oxygens_on_Hf": 0.59}, "Tc": {"effective_coordination_number": 4.13, "oxygen_bond_angstrom": 1.745, "share_of_its_oxygens_on_Si": 0.33, "share_of_its_oxygens_on_Hf": 0.11}}, "Si_O_Si_bridges": 43, "oxygens_on_one_Si": 10, "O_O_bonds": 0}, "structure_from_the_learned_potentials": {"cell_angstrom": [10.5, 10.5, 30.0], "elements": "Si Si O O Si O Si O O O O O Si O O O Si O O O O Si O O Si O O O O O Si O O O O O O Si O O Si O O O Si O O O O O O Si O Si O O O Si O Si Si O Si Si Si Si Si O Si O Si O O O O Hf O Hf O O Hf O O Hf Hf Hf O Hf Hf O Hf O O O O O O O O Hf Hf O O O Hf Hf O Hf O O O O O Hf O O Hf Hf O O O Hf O O O O O Hf O O O Hf Hf O O O O Hf Hf Hf O O O O Sr O O O Sr O Tc O Sr O O Tc Sr O O O O Sr Sr O O", "tags": "111011001010100101001111001110011000111011100111001000000111101000000110222122221111121121111222212122212212221121122211112111211122212211212121111111111111111111111", "positions_angstrom": [[8.229, 8.694, 14.411], [0.702, 5.202, 11.362], [9.374, 7.727, 10.208], [8.092, 8.083, 7.932], [0.236, 2.927, 9.272], [9.578, 8.882, 15.321], [3.524, 4.917, 7.957], [3.116, 3.634, 7.013], [1.266, 10.056, 10.013], [4.098, 6.416, 5.465], [4.411, 3.052, 11.532], [0.769, 2.7, 6.036], [0.16, 0.298, 11.008], [2.774, 8.664, 6.435], [2.64, 6.227, 7.598], [7.759, 1.753, 9.793], [5.498, 5.743, 6.097], [0.29, 4.391, 9.971], [1.29, 6.825, 5.509], [4.812, 10.078, 6.029], [3.335, 8.343, 10.334], [4.412, 4.527, 10.763], [1.357, 4.247, 12.421], [3.609, 0.475, 10.952], [6.309, 0.128, 6.223], [5.06, 5.32, 7.604], [7.145, 7.696, 15.034], [4.08, 5.912, 11.592], [3.391, 4.498, 9.508], [6.863, 2.955, 7.667], [2.055, 2.389, 6.992], [5.149, 1.916, 9.38], [1.611, 6.467, 10.871], [10.346, 6.828, 7.85], [1.585, 2.335, 8.55], [8.13, 5.674, 8.945], [0.002, 1.865, 10.488], [7.824, 1.039, 11.246], [8.31, 1.92, 12.543], [6.619, 6.899, 6.041], [7.156, 0.91, 15.337], [0.717, 0.222, 12.496], [7.378, 6.599, 11.361], [3.594, 10.123, 8.464], [2.75, 7.057, 6.204], [7.99, 4.111, 11.376], [5.882, 4.763, 10.126], [6.184, 0.862, 11.567], [6.418, 1.572, 5.464], [9.166, 7.465, 5.61], [1.699, 10.039, 16.953], [3.431, 10.082, 6.858], [10.021, 4.987, 6.099], [7.791, 7.989, 6.324], [2.642, 0.963, 6.494], [6.151, 4.342, 5.49], [6.517, 0.387, 7.808], [2.948, 7.166, 11.418], [2.947, 7.849, 12.853], [2.911, 9.866, 9.934], [4.813, 1.562, 10.919], [9.66, 3.036, 8.019], [7.366, 5.276, 10.38], [9.029, 7.041, 8.771], [10.364, 6.546, 6.24], [6.956, 3.012, 6.033], [6.589, 1.735, 8.694], [8.534, 3.008, 5.637], [9.867, 3.431, 6.444], [7.504, 10.203, 14.305], [8.883, 7.196, 11.678], [7.341, 9.453, 5.771], [6.125, 7.295, 24.53], [8.517, 9.044, 22.522], [3.317, 0.294, 24.477], [3.825, 10.289, 16.832], [5.796, 2.044, 22.719], [9.934, 0.29, 23.008], [6.124, 0.295, 24.53], [3.268, 9.045, 22.52], [9.936, 10.107, 16.904], [8.213, 2.198, 19.114], [1.309, 2.019, 20.299], [3.265, 2.338, 20.179], [7.007, 0.62, 18.258], [7.268, 9.044, 24.107], [0.003, 1.13, 18.208], [6.778, 2.377, 20.598], [4.683, 7.294, 23.003], [4.647, 7.168, 20.692], [10.158, 3.037, 19.227], [10.079, 10.464, 20.841], [8.732, 8.236, 12.905], [5.796, 5.544, 22.718], [3.267, 2.045, 22.521], [0.875, 0.291, 24.533], [3.267, 5.547, 22.521], [2.445, 8.891, 19.742], [8.565, 3.795, 24.482], [8.614, 5.67, 20.338], [2.02, 5.541, 24.108], [6.124, 3.795, 24.532], [0.545, 9.043, 22.72], [5.091, 9.488, 18.364], [7.27, 5.543, 24.108], [2.02, 2.042, 24.108], [9.839, 3.957, 20.975], [7.269, 2.043, 24.108], [0.875, 3.792, 24.536], [3.315, 3.794, 24.476], [5.628, 2.066, 18.928], [8.29, 0.975, 16.527], [8.517, 2.045, 22.524], [4.294, 9.135, 20.194], [0.287, 1.078, 15.517], [3.317, 7.294, 24.479], [9.932, 7.292, 23.008], [4.684, 3.795, 23.004], [5.462, 5.419, 18.076], [8.113, 9.434, 18.021], [4.933, 3.415, 20.99], [5.033, 5.247, 19.936], [0.545, 5.542, 22.721], [7.2, 0.076, 20.231], [3.736, 5.378, 15.311], [9.572, 5.028, 18.762], [0.544, 2.042, 22.723], [1.548, 1.847, 16.847], [10.377, 9.034, 18.702], [9.89, 7.28, 20.866], [0.876, 7.292, 24.533], [2.021, 9.041, 24.107], [9.932, 3.792, 23.009], [6.158, 4.499, 13.339], [8.566, 7.294, 24.483], [8.566, 0.293, 24.481], [4.396, 0.496, 20.905], [8.735, 9.022, 20.099], [4.684, 0.296, 23.005], [1.124, 10.467, 19.51], [5.795, 9.045, 22.717], [1.822, 5.978, 17.204], [8.517, 5.546, 22.523], [1.439, 3.777, 15.414], [5.118, 3.335, 16.666], [5.877, 0.636, 16.373], [9.88, 5.974, 12.018], [2.881, 1.06, 18.603], [0.337, 2.416, 13.428], [8.906, 4.231, 14.018], [2.019, 5.405, 15.618], [3.909, 8.954, 15.469], [1.464, 6.356, 19.727], [9.006, 10.416, 11.056], [7.001, 4.403, 20.334], [7.599, 3.593, 13.18], [1.555, 9.212, 14.264], [3.396, 1.655, 16.066], [3.222, 4.357, 19.582], [1.215, 6.511, 14.627], [1.102, 3.423, 17.937], [4.974, 7.202, 13.948], [6.642, 7.493, 17.482], [7.549, 7.32, 19.752], [6.881, 2.391, 14.708]]}, "structure_after_r2SCAN": {"cell_angstrom": [10.5, 10.5, 30.0], "elements": "Si Si O O Si O Si O O O O O Si O O O Si O O O O Si O O Si O O O O O Si O O O O O O Si O O Si O O O Si O O O O O O Si O Si O O O Si O Si Si O Si Si Si Si Si O Si O Si O O O O Hf O Hf O O Hf O O Hf Hf Hf O Hf Hf O Hf O O O O O O O O Hf Hf O O O Hf Hf O Hf O O O O O Hf O O Hf Hf O O O Hf O O O O O Hf O O O Hf Hf O O O O Hf Hf Hf O O O O Sr O O O Sr O Tc O Sr O O Tc Sr O O O O Sr Sr O O", "tags": "111011001010100101001111001110011000111011100111001000000111101000000110222122221111121121111222212122212212221121122211112111211122212211212121111111111111111111111", "positions_angstrom": [[8.445, 8.669, 14.312], [0.802, 5.177, 11.303], [9.429, 7.696, 10.189], [8.092, 8.083, 7.932], [0.24, 2.915, 9.259], [9.803, 8.856, 15.185], [3.524, 4.917, 7.957], [3.116, 3.634, 7.013], [1.293, 10.026, 9.963], [4.098, 6.416, 5.465], [4.464, 3.018, 11.547], [0.769, 2.7, 6.036], [0.179, 0.256, 10.951], [2.774, 8.664, 6.435], [2.64, 6.227, 7.598], [7.773, 1.743, 9.774], [5.498, 5.743, 6.097], [0.32, 4.384, 9.931], [1.29, 6.825, 5.509], [4.812, 10.078, 6.029], [3.39, 8.315, 10.268], [4.436, 4.486, 10.755], [1.525, 4.215, 12.305], [3.638, 0.433, 10.962], [6.309, 0.128, 6.223], [5.06, 5.32, 7.604], [7.357, 7.677, 14.923], [4.142, 5.89, 11.55], [3.416, 4.466, 9.501], [6.863, 2.955, 7.667], [2.055, 2.389, 6.992], [5.155, 1.902, 9.39], [1.671, 6.474, 10.835], [10.346, 6.828, 7.85], [1.585, 2.335, 8.55], [8.13, 5.674, 8.945], [0.011, 1.838, 10.463], [7.859, 0.965, 11.186], [8.414, 1.881, 12.439], [6.619, 6.899, 6.041], [7.38, 0.84, 15.217], [0.742, 0.17, 12.429], [7.453, 6.55, 11.375], [3.594, 10.123, 8.464], [2.75, 7.057, 6.204], [8.042, 4.075, 11.37], [5.923, 4.697, 10.137], [6.227, 0.822, 11.551], [6.418, 1.572, 5.464], [9.166, 7.465, 5.61], [1.965, 9.987, 16.783], [3.431, 10.082, 6.858], [10.021, 4.987, 6.099], [7.791, 7.989, 6.324], [2.642, 0.963, 6.494], [6.151, 4.342, 5.49], [6.517, 0.387, 7.808], [3.025, 7.153, 11.372], [3.074, 7.868, 12.781], [2.933, 9.837, 9.923], [4.837, 1.523, 10.926], [9.66, 3.036, 8.019], [7.39, 5.252, 10.369], [9.029, 7.041, 8.771], [10.364, 6.546, 6.24], [6.956, 3.012, 6.033], [6.589, 1.735, 8.694], [8.534, 3.008, 5.637], [9.867, 3.431, 6.444], [7.719, 10.174, 14.145], [8.983, 7.129, 11.647], [7.341, 9.453, 5.771], [6.514, 7.223, 24.328], [8.907, 8.972, 22.32], [3.707, 0.222, 24.275], [4.112, 10.222, 16.712], [6.185, 1.973, 22.517], [10.324, 0.219, 22.806], [6.514, 0.223, 24.328], [3.657, 8.974, 22.318], [10.198, 10.066, 16.777], [8.545, 2.141, 18.937], [1.694, 1.938, 20.093], [3.67, 2.224, 19.998], [7.304, 0.58, 18.129], [7.658, 8.972, 23.905], [0.32, 1.087, 18.024], [7.154, 2.314, 20.457], [5.072, 7.223, 22.801], [5.011, 7.084, 20.496], [10.501, 2.978, 19.032], [10.442, 10.407, 20.652], [8.916, 8.216, 12.81], [6.185, 5.472, 22.516], [3.656, 1.974, 22.319], [1.265, 0.219, 24.331], [3.656, 5.476, 22.319], [2.768, 8.808, 19.545], [8.955, 3.723, 24.28], [8.989, 5.609, 20.144], [2.41, 5.47, 23.906], [6.514, 3.724, 24.33], [0.935, 8.971, 22.518], [5.401, 9.417, 18.22], [7.659, 5.472, 23.906], [2.41, 1.97, 23.906], [10.248, 3.913, 20.766], [7.659, 1.971, 23.906], [1.264, 3.72, 24.334], [3.705, 3.722, 24.274], [5.935, 2.009, 18.768], [8.551, 0.976, 16.337], [8.906, 1.974, 22.322], [4.595, 9.041, 20.054], [0.559, 1.025, 15.34], [3.706, 7.223, 24.277], [10.322, 7.22, 22.806], [5.073, 3.723, 22.802], [5.823, 5.379, 17.911], [8.418, 9.41, 17.858], [5.314, 3.338, 20.806], [5.426, 5.173, 19.779], [0.934, 5.47, 22.519], [7.542, 0.05, 20.081], [3.99, 5.36, 15.054], [9.917, 4.95, 18.553], [0.934, 1.971, 22.521], [1.852, 1.783, 16.652], [10.688, 8.985, 18.516], [10.271, 7.21, 20.662], [1.266, 7.22, 24.331], [2.411, 8.969, 23.905], [10.322, 3.72, 22.807], [6.387, 4.534, 13.352], [8.955, 7.223, 24.28], [8.956, 0.221, 24.278], [4.75, 0.419, 20.701], [9.089, 8.955, 19.945], [5.074, 0.224, 22.803], [1.466, 10.395, 19.312], [6.185, 8.973, 22.515], [2.146, 5.893, 17.019], [8.906, 5.474, 22.321], [1.734, 3.713, 15.236], [5.277, 3.336, 16.655], [6.134, 0.553, 16.235], [9.955, 5.888, 11.971], [3.219, 0.962, 18.4], [0.518, 2.377, 13.338], [9.037, 4.15, 13.962], [2.283, 5.359, 15.417], [4.155, 8.876, 15.355], [1.833, 6.164, 19.576], [9.029, 10.353, 10.964], [7.376, 4.344, 20.148], [7.726, 3.511, 13.138], [1.754, 9.239, 14.205], [3.688, 1.568, 15.874], [3.653, 4.239, 19.335], [1.406, 6.451, 14.475], [1.477, 3.361, 17.764], [5.165, 7.295, 13.835], [6.916, 7.476, 17.356], [7.914, 7.263, 19.582], [7.042, 2.317, 14.534]]}, "run_times": ["melt and quench of 2 cells with the learned potential PET-MAD, 64 runs (165 atoms): 2,570 to 5,866 s each on 4 vCPUs (AMD EPYC, Intel Xeon).", "r²SCAN relaxation, 127 runs (165 atoms): 171 to 1,228 s each on 16 vCPUs (AMD EPYC, Intel Xeon).", "HSE06 single point, 4 runs (165 atoms): 699 to 2,235 s each on 16 vCPUs (AMD EPYC, Intel Xeon)."]}